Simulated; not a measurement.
{"series": "Core levels of the products of the adsorption of hexyne on the metals, nitrides and oxides that meet in selective deposition", "what_changes": "the surface", "about": "These values are gathered from the members' own records, and the series may have further members that aren't given here. A pair of members is compared in the methods that have both. The methods disagree on it if two put it in opposite orders, each by more than any stated margin, and it's otherwise too close to tell if one is within that margin. Signs are counted likewise. A percentage is null where the mean size is within the margin. Agreement between methods doesn't show that they're right.", "quantities": [{"quantity": "C 1s binding energy from the clean face's vacuum level, in eV", "methods_and_checks": ["Plane-wave PAW DFT in VASP 6.6.1, as the difference of total energies with and without a core hole, corrected on a surface for the hole's periodic images. Each functional takes the same structure, which r²SCAN+rVV10 in our DFT code relaxed, mostly from a learned potential's proposal. Each element's binding energies are tied to one measured line, so the functionals' agreement on their size shows little, and it's their changes between members that test them. The runs have a frozen core, and on our test molecules r²SCAN's 2p shifts of Al, Si, P and S were on average 6 to 7% larger than all-electron PySCF's, by up to 0.6 eV, and some metals' were off by as large a share or more. A small shift whose initial- and final-state parts nearly cancel can be off by a larger one. A member with unlike atoms of an element gives the sort that its note names. Unless the quantity names an element, that atom can be of another element from one member to the next, as the one that binds comes first. Outside metals each face has its own zero, its vacuum level, so a change of binding energy between faces includes that of their potentials, and spectra wouldn't show it as it stands. Members can differ in their site and coverage, and their own records have the known errors."], "members": [{"member": "Si(100)-(2×1), with one H on each dimer atom", "note": "1s of C in C6H10, bonded to 2 C, and to Si of the surface", "r²SCAN": 288.43, "HSE06": 288.5, "PBEsol": 288.56}, {"member": "amorphous SiO₂ with 4.1 Si–CH₃ per nm²", "note": "1s of C in C6H10, bonded to 2 C, and to Si of the surface; its sort is unchecked against measurements", "r²SCAN": 288.56, "HSE06": 288.65, "PBEsol": 288.71}, {"member": "α-cristobalite SiO₂(101) with 2.4 OSiMe₃ and 2.4 OH per nm²", "note": "1s of C in C6H10, bonded to 2 C, and to Si of the surface; its sort is unchecked against measurements", "r²SCAN": 288.19, "HSE06": 288.28, "PBEsol": 288.37}], "agreement": {"margin": 0.1, "all methods": {"on_each_member's_sign": {"agree": 3, "disagree": 0}, "on_each_pair's_order": {"agree": 3, "disagree": 0}}, "HSE06 against r²SCAN": {"on_each_member's_sign": {"agree": 3, "disagree": 0}, "on_each_pair's_order": {"agree": 3, "disagree": 0}, "mean_difference": 0.0833, "mean_absolute_difference_as_percent_of_the_mean_size": 0.0, "mean_absolute_difference_in_changes_between_members_as_percent_of_their_mean_size": 5.4}, "PBEsol against r²SCAN": {"on_each_member's_sign": {"agree": 3, "disagree": 0}, "on_each_pair's_order": {"agree": 3, "disagree": 0}, "mean_difference": 0.153, "mean_absolute_difference_as_percent_of_the_mean_size": 0.1, "mean_absolute_difference_in_changes_between_members_as_percent_of_their_mean_size": 13.5}}}, {"quantity": "shift from free hexyne's C bonded to 2 C, in eV", "methods_and_checks": ["Plane-wave PAW DFT in VASP 6.6.1, as the difference of total energies with and without a core hole, corrected on a surface for the hole's periodic images. Each functional takes the same structure, which r²SCAN+rVV10 in our DFT code relaxed, mostly from a learned potential's proposal. Each element's binding energies are tied to one measured line, so the functionals' agreement on their size shows little, and it's their changes between members that test them. The runs have a frozen core, and on our test molecules r²SCAN's 2p shifts of Al, Si, P and S were on average 6 to 7% larger than all-electron PySCF's, by up to 0.6 eV, and some metals' were off by as large a share or more. A small shift whose initial- and final-state parts nearly cancel can be off by a larger one. A member with unlike atoms of an element gives the sort that its note names. Unless the quantity names an element, that atom can be of another element from one member to the next, as the one that binds comes first. Outside metals each face has its own zero, its vacuum level, so a change of binding energy between faces includes that of their potentials, and spectra wouldn't show it as it stands. Members can differ in their site and coverage, and their own records have the known errors."], "members": [{"member": "Si(100)-(2×1), with one H on each dimer atom", "note": "1s of C in C6H10, bonded to 2 C, and to Si of the surface; counted from free hexyne's C bonded to 2 C", "r²SCAN": -1.37, "HSE06": -1.4, "PBEsol": -1.37}, {"member": "amorphous SiO₂ with 4.1 Si–CH₃ per nm²", "note": "1s of C in C6H10, bonded to 2 C, and to Si of the surface; counted from free hexyne's C bonded to 2 C; its sort is unchecked against measurements", "r²SCAN": -1.24, "HSE06": -1.24, "PBEsol": -1.22}, {"member": "α-cristobalite SiO₂(101) with 2.4 OSiMe₃ and 2.4 OH per nm²", "note": "1s of C in C6H10, bonded to 2 C, and to Si of the surface; counted from free hexyne's C bonded to 2 C; its sort is unchecked against measurements", "r²SCAN": -1.61, "HSE06": -1.62, "PBEsol": -1.56}], "agreement": {"margin": 0.1, "all methods": {"on_each_member's_sign": {"agree": 3, "disagree": 0}, "on_each_pair's_order": {"agree": 3, "disagree": 0}}, "HSE06 against r²SCAN": {"on_each_member's_sign": {"agree": 3, "disagree": 0}, "on_each_pair's_order": {"agree": 3, "disagree": 0}, "mean_difference": -0.0133, "mean_absolute_difference_as_percent_of_the_mean_size": 0.9, "mean_absolute_difference_in_changes_between_members_as_percent_of_their_mean_size": 8.1}, "PBEsol against r²SCAN": {"on_each_member's_sign": {"agree": 3, "disagree": 0}, "on_each_pair's_order": {"agree": 3, "disagree": 0}, "mean_difference": 0.0233, "mean_absolute_difference_as_percent_of_the_mean_size": 1.7, "mean_absolute_difference_in_changes_between_members_as_percent_of_their_mean_size": 13.5}}}, {"quantity": "shift from free hexyne's C bonded to 2 H and 2 C, in eV", "methods_and_checks": ["Plane-wave PAW DFT in VASP 6.6.1, as the difference of total energies with and without a core hole, corrected on a surface for the hole's periodic images. Each functional takes the same structure, which r²SCAN+rVV10 in our DFT code relaxed, mostly from a learned potential's proposal. Each element's binding energies are tied to one measured line, so the functionals' agreement on their size shows little, and it's their changes between members that test them. The runs have a frozen core, and on our test molecules r²SCAN's 2p shifts of Al, Si, P and S were on average 6 to 7% larger than all-electron PySCF's, by up to 0.6 eV, and some metals' were off by as large a share or more. A small shift whose initial- and final-state parts nearly cancel can be off by a larger one. A member with unlike atoms of an element gives the sort that its note names. Unless the quantity names an element, that atom can be of another element from one member to the next, as the one that binds comes first. Outside metals each face has its own zero, its vacuum level, so a change of binding energy between faces includes that of their potentials, and spectra wouldn't show it as it stands. Members can differ in their site and coverage, and their own records have the known errors."], "members": [{"member": "Si(100)-(2×1), with one H on each dimer atom", "note": "1s of C in C6H10, bonded to 2 H and 2 C; counted from free hexyne's C bonded to 2 H and 2 C", "r²SCAN": -1.78, "HSE06": -1.78, "PBEsol": -1.75}, {"member": "amorphous SiO₂ with 4.1 Si–CH₃ per nm²", "note": "1s of C in C6H10, bonded to 2 H and 2 C; counted from free hexyne's C bonded to 2 H and 2 C; its sort is unchecked against measurements", "r²SCAN": -1.86, "HSE06": -1.84, "PBEsol": -1.88}, {"member": "α-cristobalite SiO₂(101) with 2.4 OSiMe₃ and 2.4 OH per nm²", "note": "1s of C in C6H10, bonded to 2 H and 2 C; counted from free hexyne's C bonded to 2 H and 2 C; its sort is unchecked against measurements", "r²SCAN": -2.12, "HSE06": -2.11, "PBEsol": -2.11}], "agreement": {"margin": 0.1, "all methods": {"on_each_member's_sign": {"agree": 3, "disagree": 0}, "on_each_pair's_order": {"agree": 2, "disagree": 0, "too_close_to_tell": 1}}, "HSE06 against r²SCAN": {"on_each_member's_sign": {"agree": 3, "disagree": 0}, "on_each_pair's_order": {"agree": 2, "disagree": 0, "too_close_to_tell": 1}, "mean_difference": 0.01, "mean_absolute_difference_as_percent_of_the_mean_size": 0.5, "mean_absolute_difference_in_changes_between_members_as_percent_of_their_mean_size": 5.9}, "PBEsol against r²SCAN": {"on_each_member's_sign": {"agree": 3, "disagree": 0}, "on_each_pair's_order": {"agree": 2, "disagree": 0, "too_close_to_tell": 1}, "mean_difference": 0.00667, "mean_absolute_difference_as_percent_of_the_mean_size": 1.0, "mean_absolute_difference_in_changes_between_members_as_percent_of_their_mean_size": 14.7}}}, {"quantity": "shift from free hexyne's C bonded to 3 H and C, in eV", "methods_and_checks": ["Plane-wave PAW DFT in VASP 6.6.1, as the difference of total energies with and without a core hole, corrected on a surface for the hole's periodic images. Each functional takes the same structure, which r²SCAN+rVV10 in our DFT code relaxed, mostly from a learned potential's proposal. Each element's binding energies are tied to one measured line, so the functionals' agreement on their size shows little, and it's their changes between members that test them. The runs have a frozen core, and on our test molecules r²SCAN's 2p shifts of Al, Si, P and S were on average 6 to 7% larger than all-electron PySCF's, by up to 0.6 eV, and some metals' were off by as large a share or more. A small shift whose initial- and final-state parts nearly cancel can be off by a larger one. A member with unlike atoms of an element gives the sort that its note names. Unless the quantity names an element, that atom can be of another element from one member to the next, as the one that binds comes first. Outside metals each face has its own zero, its vacuum level, so a change of binding energy between faces includes that of their potentials, and spectra wouldn't show it as it stands. Members can differ in their site and coverage, and their own records have the known errors."], "members": [{"member": "Si(100)-(2×1), with one H on each dimer atom", "note": "1s of C in C6H10, bonded to 3 H and C; counted from free hexyne's C bonded to 3 H and C", "r²SCAN": -1.04, "HSE06": -1.08, "PBEsol": -1.08}, {"member": "amorphous SiO₂ with 4.1 Si–CH₃ per nm²", "note": "1s of C in C6H10, bonded to 3 H and C; counted from free hexyne's C bonded to 3 H and C; its sort is unchecked against measurements", "r²SCAN": -1.24, "HSE06": -1.26, "PBEsol": -1.3}, {"member": "α-cristobalite SiO₂(101) with 2.4 OSiMe₃ and 2.4 OH per nm²", "note": "1s of C in C6H10, bonded to 3 H and C; counted from free hexyne's C bonded to 3 H and C; its sort is unchecked against measurements", "r²SCAN": -1.46, "HSE06": -1.48, "PBEsol": -1.5}], "agreement": {"margin": 0.1, "all methods": {"on_each_member's_sign": {"agree": 3, "disagree": 0}, "on_each_pair's_order": {"agree": 3, "disagree": 0}}, "HSE06 against r²SCAN": {"on_each_member's_sign": {"agree": 3, "disagree": 0}, "on_each_pair's_order": {"agree": 3, "disagree": 0}, "mean_difference": -0.0267, "mean_absolute_difference_as_percent_of_the_mean_size": 2.1, "mean_absolute_difference_in_changes_between_members_as_percent_of_their_mean_size": 4.8}, "PBEsol against r²SCAN": {"on_each_member's_sign": {"agree": 3, "disagree": 0}, "on_each_pair's_order": {"agree": 3, "disagree": 0}, "mean_difference": -0.0467, "mean_absolute_difference_as_percent_of_the_mean_size": 3.7, "mean_absolute_difference_in_changes_between_members_as_percent_of_their_mean_size": 4.8}}}, {"quantity": "shift from the substrate's own line, of a surface atom that the species has changed, in eV", "methods_and_checks": ["Plane-wave PAW DFT in VASP 6.6.1, as the difference of total energies with and without a core hole, corrected on a surface for the hole's periodic images. Each functional takes the same structure, which r²SCAN+rVV10 in our DFT code relaxed, mostly from a learned potential's proposal. Each element's binding energies are tied to one measured line, so the functionals' agreement on their size shows little, and it's their changes between members that test them. The runs have a frozen core, and on our test molecules r²SCAN's 2p shifts of Al, Si, P and S were on average 6 to 7% larger than all-electron PySCF's, by up to 0.6 eV, and some metals' were off by as large a share or more. A small shift whose initial- and final-state parts nearly cancel can be off by a larger one. A member with unlike atoms of an element gives the sort that its note names. Unless the quantity names an element, that atom can be of another element from one member to the next, as the one that binds comes first. Outside metals each face has its own zero, its vacuum level, so a change of binding energy between faces includes that of their potentials, and spectra wouldn't show it as it stands. Members can differ in their site and coverage, and their own records have the known errors."], "members": [{"member": "Si(100)-(2×1), with one H on each dimer atom", "note": "2p3/2 of surface Si bonded to H and 2 Si, and to C of the species", "r²SCAN": 0.38, "HSE06": 0.37, "PBEsol": 0.3}, {"member": "amorphous SiO₂ with 4.1 Si–CH₃ per nm²", "note": "2p3/2 of surface Si bonded to 3 O, and to C of the species; its sort is unchecked against measurements", "r²SCAN": -0.89, "HSE06": -0.85, "PBEsol": -0.82}, {"member": "α-cristobalite SiO₂(101) with 2.4 OSiMe₃ and 2.4 OH per nm²", "note": "2p3/2 of surface Si bonded to O and 2 C, and to C of the species; its sort is unchecked against measurements", "r²SCAN": -2.43, "HSE06": -2.42, "PBEsol": -2.23}], "agreement": {"margin": 0.1, "all methods": {"on_each_member's_sign": {"agree": 3, "disagree": 0}, "on_each_pair's_order": {"agree": 3, "disagree": 0}}, "HSE06 against r²SCAN": {"on_each_member's_sign": {"agree": 3, "disagree": 0}, "on_each_pair's_order": {"agree": 3, "disagree": 0}, "mean_difference": 0.0133, "mean_absolute_difference_as_percent_of_the_mean_size": 1.6, "mean_absolute_difference_in_changes_between_members_as_percent_of_their_mean_size": 1.8}, "PBEsol against r²SCAN": {"on_each_member's_sign": {"agree": 3, "disagree": 0}, "on_each_pair's_order": {"agree": 3, "disagree": 0}, "mean_difference": 0.0633, "mean_absolute_difference_as_percent_of_the_mean_size": 9.5, "mean_absolute_difference_in_changes_between_members_as_percent_of_their_mean_size": 10.0}}}]}